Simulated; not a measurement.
{"formula": "WO(PO4)", "space_group": "Fddd", "property": "refractive index and optical absorption", "method": {"name": "r²SCAN+U by independent particles, moved to HSE06's gap, without excitons, local fields, phonons or spin–orbit coupling", "program": "dft", "known_error": "We have no test on magnets, and in our tests on 54 other crystals with direct gaps over 1.2 eV, it missed the refractive index measured below the gap by 3% on average."}, "notes": ["In a magnet one shift for all transitions is crude, and those within an ion's own shell, which colour many such crystals, are missing. If p, d or f levels of W form a band edge, spin–orbit coupling mixes them, which can brighten a weak or forbidden transition, though not one that parity forbids, and can shrink the spread between polarisations.", "Spin–orbit coupling, which is left out, may change the gap and this spectrum.", "The onsets share the error of HSE06's gap. In our one test on a magnet of a 4d or 5d metal HSE06's gap was about 2 eV wider than the measured one, and in 44 magnetic insulators of 3d metals it missed by 0.7 eV on average.", "Coordinates of k are in the reciprocal axes of the conventional cell.", "The remaining notes are on the crystal's structure and ground state.", "The gap in r²SCAN+U may be too narrow, but a U on Mo or W can also open a gap in a crystal that is really a metal.", "The magnetic orders were compared without spin–orbit coupling, which is strong on W, and can change which is lowest.", "r²SCAN+U can choose the wrong magnetic order, or give one to a crystal that really has none.", "A U can give moments to a compound with one d electron that really has none, as it does the metal SrVO₃, and VO₂, whose ions really pair."], "caution": "Some of these results are doubtful; see the notes after them.", "values": {"refractive_index_at_long_wavelengths": 2.11, "electronic_permittivity": 4.43, "refractive_index_at_589_nm": 2.08, "refractive_index_at_589_nm_by_polarisation": {"along a": 2.04, "along b": 2.14, "along c": 2.07}, "birefringence_at_long_wavelengths": 0.237, "birefringence_at_589_nm": 0.099, "abbe_number": null, "onset_of_direct_absorption_at_1_per_μm_eV": 1.29, "onset_above_band_gap_eV": 0.46, "onset_of_direct_absorption_at_10_per_μm_eV": 3.24, "direct_absorption_at_589_nm_per_μm": 2.6, "efficiency_of_an_ideal_solar_cell_0.5_μm_thick_by_direct_absorption_percent": 16.7}, "structure": {"origin_choice": 2, "cell": {"a": 7.141, "b": 12.018, "c": 16.408}, "sites": [["W", "16c", 0, 0, 0], ["P", "16g", 0.125, 0.125, 0.4112], ["O", "16g", 0.125, 0.125, 0.0419], ["O", "32h", 0.0469, 0.3574, 0.0348], ["O", "32h", 0.1084, 0.022, 0.3549]], "relaxed_in": "r²SCAN+U (U = 3 eV on W)", "starting_structure": "a calculated one from the Alexandria database"}, "ground_state": {"method": "r²SCAN+U", "program": "dft", "energy_above_hull_meV_per_atom": 77, "magnetic_order": "antiferromagnetic"}, "notes_on_the_results": {"notes": ["Every transition is moved down by 0.12 eV, which makes the least direct gap 0.91 eV, as in HSE06. The band gap in HSE06 is 0.83 eV, and without phonons nothing is absorbed between the two.", "The transition across r²SCAN+U's least direct gap, at the zone-boundary point k = (0, 0, 1), is forbidden or nearly so: its Kane energy 2|p|²/m is under 0.01 eV. No transition at that point up to 3.0 eV higher has a mean Kane energy of 1 eV.", "Direct absorption that is under 1 per μm, but can still matter in a thick piece, begins at the least direct gap of 0.91 eV.", "Some polarisation reaches 1 per μm at 1.27 eV, and at 1.70 eV all of them do, a spread of 0.42 eV. By axis, it is first reached at 1.28 eV along a, 1.27 eV along b and 1.70 eV along c.", "Up to 8 eV, the mean ε₂, smoothed by 0.1 eV, has peaks of 0.94 at 1.6 eV, 3.5 at 4.2 eV and 3.8 at 4.9 eV.", "Light of 589 nm lies above the direct gap, so the index there is the real part of a complex one, which we haven't tested and which can change fast with the wavelength. The mean index rises by 0.0789 from 656 to 486 nm, for an Abbe number of 13.7, which doesn't count, since the crystal absorbs at or near those wavelengths.", "Sunlight (AM1.5G) offers 52.8 mA/cm² above the band gap of 0.83 eV, of which a film 500 nm thick on a mirror, with no reflection at its front, absorbs 34.0 by direct transitions. With only the radiative loss of a perfect absorber with that gap, a film's efficiency would be 16.7%.", "HSE06 can hold up moments and open a false gap in a compound of a 4d or 5d metal that is really a metal, as many ruthenates and molybdates are.", "The remaining notes are on the crystal's structure and ground state.", "The crystal lies 77 meV per atom above another structure of this formula, one from the Materials Project in space group P2_12_12_1.", "A U works against bonds between atoms of Mo or W, and favours moments in their place: in our tests with r²SCAN, it removed the pairs of MoO₂'s measured structure, and took the real La₂Mo₂O₇ from 9 to 67 meV per atom above the hull. Here such atoms have moments and lie near enough to bond, so those moments, the structure and any gap may be false, and the crystal may seem more stable than it is."]}, "run_times": {"this_property": ["HSE06 single point with band energies, 2 runs (28 atoms, 3×3×3 k-mesh, spin-polarised): 78 s (bands at 5 k-points) and 81 s (bands at 6 k-points) on 16 vCPUs (Intel Xeon).", "PBEsol+U single point, 2 runs (28 atoms, 12 k-points, spin-polarised): 17 to 18 s each on 4 vCPUs (Intel Xeon).", "PBEsol+U search for the lowest filling of the orbitals (28 atoms, 12 k-points, spin-polarised, light settings): 2.0 min on 4 vCPUs (Intel Xeon).", "r²SCAN+U single point with independent-particle optics (28 atoms, 108 k-points, 197 bands, k·p interpolation between the k-points, spin-polarised): 2.4 min on 16 vCPUs (Intel Xeon).", "r²SCAN+U single point with independent-particle optics (28 atoms, 108 k-points, 1 k-point for the optics, 56 empty bands, spin-polarised): 2.0 min on 16 vCPUs (Intel Xeon).", "Together these used 2.0 vCPU-hours."]}}